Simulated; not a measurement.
{"formula": "TlYBr4", "space_group": "C2/m", "property": "Bader charges", "method": {"name": "r²SCAN+rVV10, with Bader's analysis of the density", "program": "our DFT code", "known_error": "In our tests on over 100 crystals, our DFT code's and VASP's mean charges of an element differed by 0.01 e in the median, and by about 0.3 e at most, in perchlorates, where our DFT code's match a calculation with all the electrons."}, "notes": ["A Bader charge is not an oxidation state: in a salt it's usually smaller, and in an alloy it also counts how the atoms share the space.", "Our own script averages the atoms' charges, and gives any maximum of the density on a bond between two like atoms of a non-metal or metalloid to those atoms.", "The values leave out spin–orbit coupling.", "The remaining notes are on the crystal's structure and ground state.", "The gap of a halide in r²SCAN+rVV10 is typically 25 to 35% too narrow, by our tests."], "values": {"mean_charges_e": {"Tl": 0.7, "Y": 2.09, "Br": -0.7}, "mean_basin_volumes_Å3": {"Tl": 33.1, "Y": 14.8, "Br": 38.7}}, "structure": {"cell": {"a": 12.388, "b": 4.206, "c": 8.294, "beta": 105.35}, "sites": [["Tl", "2a", 0, 0, 0], ["Y", "2d", 0, 0.5, 0.5], ["Br", "4i", 0.1255, 0, 0.4083], ["Br", "4i", 0.3625, 0, 0.1798]], "relaxed_in": "r²SCAN+rVV10", "starting_structure": "a calculated one from the Alexandria database"}, "ground_state": {"method": "r²SCAN+rVV10", "program": "our DFT code", "energy_above_hull_meV_per_atom": 57, "magnetic_order": "none"}, "notes_on_the_results": {"notes": ["The basins leave out 3% of the cell, where the density is under 0.001 electrons per bohr³."]}, "run_times": {"this_property": ["Our DFT code, r²SCAN+rVV10 single point with Bader charges (6 atoms, 200 k-points): 27 s on 4 vCPUs (Intel Xeon)."]}}